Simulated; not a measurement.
{"formula": "Ta4SeS", "space_group": "P4mm", "property": "electric field gradients and quadrupole couplings", "method": {"name": "r²SCAN+rVV10", "program": "dft", "known_error": "In our tests on 74 crystals, 83 quadrupole couplings of various elements lay typically 10% from the measured ones, and within 25% four times in five, though small ones can be far off."}, "notes": ["The gradients are for atoms at rest. Vzz is the tensor's principal value of largest size. A coupling is the size of eQVzz/h, for the isotope's tabulated quadrupole moment Q (Stone, IAEA, INDC(NDS)-0833, 2021). A site's number counts its element's sites in the structure's order.", "Spin–orbit coupling is left out, which can move the gradients at and beside Ta. In our tests it moved some heavy elements' by next to nothing, and Bi's in Bi₂Se₃ by over half."], "caution": "Some of these results are doubtful; see the notes after them.", "structure": {"cell": {"a": 3.339, "c": 9.618}, "sites": [["Ta", "1a", 0, 0, 0], ["Ta", "1a", 0, 0, 0.3354], ["Ta", "1b", 0.5, 0.5, 0.1592], ["Ta", "1b", 0.5, 0.5, 0.8293], ["Se", "1a", 0, 0, 0.7019], ["S", "1b", 0.5, 0.5, 0.4342]], "relaxed_in": "r²SCAN+rVV10", "starting_structure": "a calculated one from the Materials Project"}, "values": {"sites": {"Ta1": {"Vzz_1e21_V_per_m2": 23.6, "asymmetry": 0.0, "isotope": "181Ta", "quadrupole_coupling_size_MHz": 1812, "highest_NQR_line_MHz": 388}, "Ta2": {"Vzz_1e21_V_per_m2": 5.01, "asymmetry": 0.0, "isotope": "181Ta", "quadrupole_coupling_size_MHz": 384, "highest_NQR_line_MHz": 82.2}, "Ta3": {"Vzz_1e21_V_per_m2": 13.2, "asymmetry": 0.0, "isotope": "181Ta", "quadrupole_coupling_size_MHz": 1009, "highest_NQR_line_MHz": 216}, "Ta4": {"Vzz_1e21_V_per_m2": 1.59, "asymmetry": 0.0, "isotope": "181Ta", "quadrupole_coupling_size_MHz": 122, "highest_NQR_line_MHz": 26.2}, "Se": {"Vzz_1e21_V_per_m2": 8.52, "asymmetry": 0.0}, "S": {"Vzz_1e21_V_per_m2": 0.8, "asymmetry": 0.0, "Vzz_axis": "along c (towards a neighbouring Ta)", "isotope": "33S", "quadrupole_coupling_size_MHz": 1.34, "highest_NQR_line_MHz": 0.669}}}, "ground_state": {"method": "r²SCAN+rVV10", "program": "dft", "energy_above_hull_meV_per_atom": 30, "magnetic_order": "none"}, "notes_on_the_results": {"notes": ["By Löwdin's projections, S's p orbital along the axis of Vzz holds 1.52 electrons, and the two across it 1.50 each on average. These counts move charge from anions to cations, so they compare only between sites with like neighbours, and to about 0.03 electron. In our tests an imbalance of under 0.2 electron followed the gradient poorly.", "At Ta1, Ta2, Ta3, Ta4 and Se, a coarser mesh of k-points may change the gradient by up to a quarter, or by 0.04 × 10²¹ V/m² where it is small."]}, "run_times": {"this_property": ["r²SCAN+rVV10 single point with electric field gradients (6 atoms, 3,468 k-points): 15 s on 16 vCPUs (AMD EPYC).", "r²SCAN+rVV10 single point with electric field gradients (6 atoms, 1,800 k-points): 68 s on 4 vCPUs (Intel Xeon).", "r²SCAN+rVV10 single point (6 atoms, 864 k-points): 35 s on 4 vCPUs (Intel Xeon).", "Together these used 11 vCPU-minutes."]}}